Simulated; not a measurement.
{"material": "amorphous SiO₂/largely crystalline HfO₂ with an oxide layer of 50% La and 50% Li", "family": "dipole layers between amorphous silica and largely crystalline hafnia", "design": {"dopant": "La", "codopant": "Li", "share": 50}, "added_cations_1e14_per_cm2": {"La": 3.63, "Li": 3.63}, "method": "Learned potentials made this structure. NEP89 quenched the two films, and PET-MAD relaxed them, and then, with every mass set to 25 u, melted the middle of the stack at 5000 K, held it at 3200 K for 4.5 ps, cooled it to 1400 K in 9 ps and then to 100 K, and relaxed it. r²SCAN at 500 eV (PAW, Γ point, dipole correction) then relaxed it for up to 12 steps, towards 0.12 eV/Å. Atoms tagged 0 stayed where the potentials put them, and those tagged 2 moved as one body. The undoped stacks' and crystalline oxides' values were calculated beforehand in the DFT code, with the same PAW files. A threshold shift is the vacuum step of a blank, which is the same stack with a layer of HfO₂, less this stack's.", "check_against_measurements": "This method missed its check: for six elements, differences between mean shifts were 0.32 V off, where 0.25 was allowed and predicting no change gives 0.44. That supports a large change's direction, and not its size. The other quantities are unchecked. No measured shift was compared for Li.", "limits": "There is no silicon channel, gate metal or fixed charge, and the layer was put at the interface by hand. The potentials have no explicit long-range electrostatics. PET-MAD's energies favour large dipoles more than r²SCAN's do, so it probably exaggerates differences between layers. The slab's free faces can set its gap. The melt's height is fixed by an assumed volume for each oxide, which the added thickness mostly repeats.", "note": "This is one small glass. Its step scatters from glass to glass by 0.6 to 1.2 V, depending on the layer, so only the mean of many is a prediction. A state's shares are as the DFT code divides it among the atoms, and another division would give other shares.", "zero_of_the_shifts": "The blank only adds HfO₂ to HfO₂, which should shift nothing, yet its vacuum step lies 0.26 ± 0.05 V from that of the stack with no layer, for an unknown cause. So the zero of these shifts is unsure by about that much, and those from the blank were mostly more negative than the measured ones.", "threshold_shift_of_all_cells_V": {"mean": -0.989, "standard_error": 0.079, "cells": 128, "mean_from_the_stack_with_no_layer": -0.724}, "r2SCAN": {"vacuum_step_hafnia_less_silica_eV": -0.664, "slab_gap_eV": 4.455, "highest_filled_state_shares": {"O": 0.95, "Si": 0.0, "Hf": 0.04, "La": 0.0, "Li": 0.0}, "lowest_empty_state_shares": {"O": 0.61, "Si": 0.35, "Hf": 0.0, "La": 0.02, "Li": 0.01}, "threshold_shift_V": -0.705, "largest_force_left_eV_per_angstrom": 0.087, "dopants": {"La": {"effective_coordination_number": 5.61, "oxygen_bond_angstrom": 2.43, "share_of_its_oxygens_on_Si": 0.84, "share_of_its_oxygens_on_Hf": 0.32}, "Li": {"effective_coordination_number": 3.04, "oxygen_bond_angstrom": 1.939, "share_of_its_oxygens_on_Si": 1.0, "share_of_its_oxygens_on_Hf": 0.09}}, "Si_O_Si_bridges": 38, "oxygens_on_one_Si": 19, "O_O_bonds": 0}, "structure_from_the_learned_potentials": {"cell_angstrom": [10.5, 10.5, 29.0], "elements": "O O Si O O O O Si Si O O Si O O O Si O O Si Si Si O O Si O O O Si O O Si Si O O O O O Si Si O O O Si Si O O Si O O Si O O O O O O O O O Si O Si Si O O O O Si Si O O Si Hf O O O Hf Hf O O O Hf O Hf O Hf Hf O O Hf Hf O O O O Hf O O O O Hf Hf O Hf Hf O O O O O O O O O Hf Hf Hf Hf O O O O O Hf O O Hf O O O O Hf O O O Hf Hf O O O Hf O O O O O O La O La Li O O La O Li Li O Li La", "tags": "1000101110101100011011011111001100111011010100010001010111100101000010001122121211112122222221222112121221121122111212221221111111121222112212211111111111111111", "positions_angstrom": [[9.521, 1.778, 11.39], [0.514, 7.755, 8.261], [7.578, 5.099, 6.299], [5.448, 2.96, 7.654], [0.03, 9.917, 10.97], [6.96, 9.418, 6.082], [1.426, 5.846, 12.046], [5.836, 3.699, 16.097], [2.628, 0.559, 9.704], [1.35, 4.02, 5.715], [4.124, 6.352, 14.027], [0.034, 3.964, 6.699], [1.303, 1.445, 9.92], [8.725, 8.686, 14.732], [3.249, 5.728, 5.945], [6.077, 6.374, 8.553], [7.47, 6.648, 5.726], [10.06, 6.23, 10.177], [10.292, 0.866, 10.313], [3.808, 7.034, 6.709], [5.305, 4.88, 10.974], [3.888, 5.526, 11.477], [5.039, 7.69, 5.881], [4.732, 7.794, 13.856], [9.572, 4.714, 12.364], [7.511, 9.764, 10.769], [6.226, 4.458, 12.182], [1.336, 1.58, 14.469], [6.71, 7.757, 7.986], [0.316, 5.029, 7.891], [6.483, 9.82, 9.642], [7.157, 8.933, 14.771], [4.504, 6.445, 8.083], [2.979, 3.756, 7.786], [1.67, 9.067, 16.042], [3.241, 10.44, 11.098], [1.594, 2.756, 13.384], [4.164, 3.02, 8.61], [10.232, 6.046, 11.822], [1.699, 8.594, 13.571], [4.05, 3.232, 5.462], [2.049, 5.912, 9.484], [5.555, 2.891, 6.047], [2.462, 9.418, 14.69], [9.461, 0.794, 8.893], [3.743, 1.508, 9.019], [9.966, 0.881, 7.364], [5.054, 9.12, 9.84], [0.534, 10.145, 7.051], [2.902, 4.169, 6.195], [2.411, 9.718, 8.791], [6.08, 6.082, 10.12], [6.595, 4.036, 5.535], [6.747, 2.332, 16.144], [0.008, 2.388, 7.087], [4.048, 8.934, 14.842], [0.042, 0.708, 14.181], [1.51, 2.315, 15.932], [2.785, 7.881, 10.885], [0.559, 6.25, 8.902], [9.084, 4.483, 6.134], [3.96, 8.985, 11.082], [1.488, 8.949, 7.705], [4.74, 3.749, 9.935], [8.576, 0.774, 6.554], [6.12, 1.372, 5.872], [6.996, 5.216, 7.835], [7.029, 0.372, 6.808], [2.572, 6.261, 10.966], [2.605, 8.134, 6.819], [6.599, 0.377, 8.433], [6.583, 7.89, 6.362], [1.749, 1.958, 17.904], [2.932, 9.164, 19.836], [6.477, 5.613, 23.529], [1.558, 0.365, 21.723], [4.151, 3.863, 19.399], [2.669, 9.112, 22.005], [8.055, 3.868, 18.002], [9.334, 3.863, 21.525], [5.445, 5.516, 19.53], [1.746, 5.795, 17.919], [8.166, 0.372, 18.005], [9.391, 3.899, 19.472], [4.034, 2.115, 23.494], [1.667, 9.122, 18.149], [0.082, 0.361, 23.111], [4.088, 0.365, 21.529], [9.283, 2.114, 23.485], [2.672, 2.114, 22.014], [7.919, 5.612, 22.002], [9.282, 5.617, 23.481], [6.478, 9.108, 23.53], [2.902, 2.07, 19.806], [1.226, 2.113, 23.538], [5.333, 0.359, 23.114], [4.085, 3.862, 21.53], [0.41, 7.479, 17.71], [1.413, 5.606, 15.937], [6.804, 3.86, 21.723], [4.344, 7.342, 19.417], [5.332, 7.36, 23.108], [0.161, 2.387, 19.118], [5.332, 3.861, 23.115], [7.92, 2.112, 22.007], [8.17, 5.689, 19.851], [2.926, 5.628, 19.845], [1.555, 3.863, 21.724], [8.194, 7.337, 17.827], [5.447, 9.149, 19.649], [9.332, 7.361, 21.518], [6.805, 0.361, 21.72], [0.505, 0.299, 17.875], [5.654, 0.442, 17.837], [6.941, 2.053, 18.266], [0.08, 3.862, 23.113], [6.878, 9.097, 18.196], [2.669, 5.614, 22.008], [1.224, 5.615, 23.532], [9.336, 0.366, 21.523], [0.156, 5.442, 19.147], [4.083, 7.36, 21.524], [6.477, 2.109, 23.534], [4.308, 0.392, 19.421], [5.451, 2.168, 19.67], [0.207, 9.076, 19.64], [9.613, 0.356, 19.371], [6.557, 5.132, 15.943], [2.653, 3.895, 17.922], [2.98, 7.392, 17.925], [5.42, 3.759, 17.705], [0.08, 7.362, 23.105], [8.216, 9.061, 19.831], [1.551, 7.363, 21.713], [4.035, 9.11, 23.48], [7.919, 9.111, 22.0], [6.878, 5.701, 18.053], [6.77, 10.267, 13.91], [6.803, 7.362, 21.712], [1.226, 9.109, 23.53], [9.556, 7.365, 19.328], [9.284, 9.113, 23.475], [4.033, 5.615, 23.485], [8.234, 2.088, 19.916], [4.723, 8.551, 12.406], [5.708, 7.37, 17.896], [4.608, 3.299, 15.135], [2.728, 4.512, 14.378], [6.559, 9.289, 16.205], [0.121, 7.476, 15.044], [6.214, 5.561, 13.955], [2.688, 0.531, 14.474], [3.057, 0.366, 17.777], [9.009, 10.225, 12.73], [9.948, 7.415, 12.606], [0.075, 3.082, 12.278], [8.004, 3.892, 11.914], [6.33, 7.634, 14.183], [0.975, 8.586, 11.847], [5.165, 0.673, 15.462]]}, "structure_after_r2SCAN": {"cell_angstrom": [10.5, 10.5, 29.0], "elements": "O O Si O O O O Si Si O O Si O O O Si O O Si Si Si O O Si O O O Si O O Si Si O O O O O Si Si O O O Si Si O O Si O O Si O O O O O O O O O Si O Si Si O O O O Si Si O O Si Hf O O O Hf Hf O O O Hf O Hf O Hf Hf O O Hf Hf O O O O Hf O O O O Hf Hf O Hf Hf O O O O O O O O O Hf Hf Hf Hf O O O O O Hf O O Hf O O O O Hf O O O Hf Hf O O O Hf O O O O O O La O La Li O O La O Li Li O Li La", "tags": "1000101110101100011011011111001100111011010100010001010111100101000010001122121211112122222221222112121221121122111212221221111111121222112212211111111111111111", "positions_angstrom": [[9.501, 1.884, 11.333], [0.514, 7.755, 8.261], [7.578, 5.099, 6.299], [5.448, 2.96, 7.654], [0.003, 10.008, 11.009], [6.96, 9.418, 6.082], [1.381, 5.942, 12.057], [5.646, 3.966, 16.106], [2.603, 0.58, 9.685], [1.35, 4.02, 5.715], [3.99, 6.532, 14.045], [0.034, 3.964, 6.699], [1.287, 1.483, 9.862], [8.575, 8.914, 14.712], [3.249, 5.728, 5.945], [6.077, 6.374, 8.553], [7.47, 6.648, 5.726], [10.052, 6.259, 10.171], [10.285, 0.932, 10.304], [3.808, 7.034, 6.709], [5.26, 4.911, 10.981], [3.856, 5.58, 11.473], [5.039, 7.69, 5.881], [4.598, 7.98, 13.911], [9.522, 4.797, 12.366], [7.452, 9.869, 10.819], [6.156, 4.496, 12.209], [1.209, 1.811, 14.479], [6.71, 7.757, 7.986], [0.316, 5.029, 7.891], [6.438, 9.882, 9.681], [7.008, 9.172, 14.774], [4.504, 6.445, 8.083], [2.979, 3.756, 7.786], [1.5, 9.325, 16.057], [3.19, 10.498, 11.098], [1.515, 2.948, 13.366], [4.164, 3.02, 8.61], [10.183, 6.13, 11.829], [1.563, 8.815, 13.592], [4.05, 3.232, 5.462], [2.046, 5.932, 9.492], [5.555, 2.891, 6.047], [2.318, 9.641, 14.714], [9.461, 0.794, 8.893], [3.743, 1.508, 9.019], [9.966, 0.881, 7.364], [5.021, 9.156, 9.861], [0.534, 10.145, 7.051], [2.902, 4.169, 6.195], [2.411, 9.718, 8.791], [6.067, 6.087, 10.119], [6.595, 4.036, 5.535], [6.577, 2.612, 16.152], [0.008, 2.388, 7.087], [3.9, 9.147, 14.853], [-0.105, 0.972, 14.187], [1.347, 2.591, 15.92], [2.743, 7.933, 10.892], [0.559, 6.25, 8.902], [9.084, 4.483, 6.134], [3.906, 9.046, 11.091], [1.488, 8.949, 7.705], [4.714, 3.768, 9.938], [8.576, 0.774, 6.554], [6.12, 1.372, 5.872], [6.996, 5.216, 7.835], [7.029, 0.372, 6.808], [2.538, 6.315, 10.977], [2.605, 8.134, 6.819], [6.599, 0.377, 8.433], [6.583, 7.89, 6.362], [1.518, 2.249, 17.912], [2.688, 9.463, 19.843], [6.23, 5.918, 23.532], [1.311, 0.67, 21.726], [3.915, 4.153, 19.397], [2.422, 9.417, 22.008], [7.805, 4.17, 18.022], [9.088, 4.168, 21.528], [5.199, 5.804, 19.509], [1.515, 6.087, 17.959], [7.936, 0.675, 18.014], [9.143, 4.202, 19.483], [3.788, 2.42, 23.497], [1.433, 9.422, 18.156], [-0.164, 0.666, 23.114], [3.841, 0.67, 21.532], [9.036, 2.419, 23.488], [2.425, 2.42, 22.017], [7.672, 5.917, 22.005], [9.035, 5.922, 23.484], [6.231, 9.413, 23.533], [2.651, 2.368, 19.805], [0.979, 2.418, 23.541], [5.086, 0.664, 23.118], [3.838, 4.167, 21.533], [0.18, 7.767, 17.719], [1.204, 5.87, 15.968], [6.557, 4.165, 21.726], [4.108, 7.646, 19.419], [5.085, 7.665, 23.111], [-0.091, 2.698, 19.095], [5.086, 4.166, 23.118], [7.674, 2.417, 22.01], [7.918, 5.996, 19.856], [2.683, 5.927, 19.851], [1.308, 4.168, 21.727], [7.958, 7.632, 17.831], [5.208, 9.454, 19.657], [9.086, 7.666, 21.521], [6.558, 0.666, 21.723], [0.269, 0.598, 17.88], [5.418, 0.733, 17.824], [6.703, 2.343, 18.276], [-0.167, 4.168, 23.116], [6.642, 9.4, 18.204], [2.422, 5.919, 22.011], [0.978, 5.92, 23.535], [9.09, 0.671, 21.526], [-0.094, 5.74, 19.159], [3.836, 7.665, 21.527], [6.231, 2.414, 23.537], [4.069, 0.687, 19.421], [5.211, 2.463, 19.682], [-0.038, 9.377, 19.642], [9.376, 0.665, 19.371], [6.363, 5.398, 15.949], [2.421, 4.19, 17.929], [2.748, 7.682, 17.937], [5.176, 4.013, 17.69], [-0.167, 7.667, 23.108], [7.97, 9.362, 19.832], [1.305, 7.668, 21.716], [3.788, 9.415, 23.483], [7.672, 9.416, 22.003], [6.643, 6.008, 18.055], [6.634, 10.482, 13.873], [6.556, 7.667, 21.716], [0.98, 9.414, 23.533], [9.314, 7.667, 19.33], [9.037, 9.418, 23.478], [3.786, 5.92, 23.488], [7.991, 2.391, 19.922], [4.652, 8.668, 12.433], [5.469, 7.68, 17.9], [4.452, 3.541, 15.11], [2.529, 4.723, 14.436], [6.425, 9.588, 16.198], [-0.035, 7.695, 15.075], [6.025, 5.736, 13.959], [2.547, 0.753, 14.509], [2.811, 0.66, 17.794], [8.942, 10.393, 12.734], [9.884, 7.5, 12.602], [0.007, 3.191, 12.249], [7.939, 4.019, 11.953], [6.189, 7.841, 14.268], [0.915, 8.664, 11.867], [5.041, 0.946, 15.401]]}, "run_times": ["melt and quench of 2 cells with the learned potential PET-MAD, 64 runs (160 atoms): 3,018 to 5,734 s each on 4 vCPUs (AMD EPYC, Intel Xeon).", "r²SCAN relaxation, 128 runs (160 atoms): 147 to 932 s each on 16 vCPUs (AMD EPYC, Intel Xeon).", "HSE06 single point, 4 runs (160 atoms): 391 to 880 s each on 16 vCPUs (AMD EPYC, Intel Xeon)."]}